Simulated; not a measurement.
{"formula": "AuCl", "space_group": "I4_1/amd", "property": "point defect", "of": {"defect": "O on Cl's site"}, "method": {"name": "HSE06 supercell at one k-point, with the atoms held where r²SCAN+rVV10 left them after a search in PBEsol, and corrected for its size", "program": "VASP 6.6.1, with our DFT code for the band gap and the permittivities, and pydefect 0.10.1 for the correction"}, "notes": ["Charges from +1 to −1 were calculated, in a supercell of 48 atoms whose images lie 10.9 Å apart. There, at one mean-value k-point, away from Γ, VASP relaxed nine defect structures with PBEsol, and then, with r²SCAN+rVV10, the best at each charge that the defect held. A relaxation stops, often at its first step in the second functional, once it is predicted to gain under 4 meV more in the first or 8 meV in the second, and that gain is counted. One that runs out of steps may have up to 50 meV left. The size correction (after Kumagai and Oba) uses a static permittivity of 5.6 to 5.7 by axis.", "Only the nearest neighbours are listed, so longer bonds may be left out.", "The remaining notes are on the crystal's structure and ground state.", "In our tests on compounds of Rh, Ir, Pd, Pt or Au with oxygen or a halogen, the gap in r²SCAN+rVV10 was typically 30 to 50% narrower than HSE06's, which may itself be too wide.", "With spin–orbit coupling a gap in r²SCAN+rVV10 is usually too narrow, so it needn't be nearer the real one than the gap without."], "values": {"host_band_gap_eV": 2.15, "stable_charges": [0, -1], "transition_levels": [{"charges": "0/-1", "above_valence_band_eV": 0.95, "below_conduction_band_eV": 1.2}]}, "structure": {"origin_choice": 2, "cell": {"a": 6.723, "c": 8.588}, "sites": [["Au", "8c", 0, 0, 0], ["Cl", "8e", 0, 0.25, 0.1844]], "relaxed_in": "r²SCAN+rVV10", "starting_structure": "a calculated one from the Materials Project"}, "ground_state": {"method": "r²SCAN+rVV10", "program": "our DFT code", "energy_above_hull_meV_per_atom": 9, "magnetic_order": "none"}, "notes_on_the_results": {"notes": ["VASP then ran HSE06 on two of the defect's structures and on the perfect cell, with the atoms held. Those are the states that were stable in r²SCAN or might become so, and the hybrid hasn't tested any other charge. The valence-band top is the perfect cell's highest level, moved by r²SCAN's step from its k-point to the true top, and the gap of 2.1 eV is HSE06's by our DFT code. These values leave out spin–orbit coupling, which narrows the ground state's gap by 0.36 eV.", "As the Fermi level rises through the gap, the defect's charge goes from 0 to −1. (0/−1) lies 0.95 eV above the valence-band top and 1.20 eV below the conduction-band bottom. No positive state was found to be stable in the gap.", "Counting from the valence-band top, the study from r²SCAN+rVV10's energies, in the same gap, has (0/−1) at 0.91 eV.", "At a charge of −1, it has 2 Au at 1.97 Å, where Cl had 2 Au at 2.31 Å. At a charge of 0, with one unpaired electron and 72% of the atoms' spin on one O, it has 2 Au at 1.97 Å, where Cl had 2 Au at 2.31 Å, and lies 0.3 Å off the site."], "on_the_method": {"known_error": "Only two deep acceptors' levels were checked, which were 0.06 and 0.13 eV deeper than measured."}}, "run_times": {"this_property": ["Our DFT code, r²SCAN single point, 2 runs (8 atoms): 6 s (75 k-points) and 8 s (192 k-points) on 4 vCPUs (AMD EPYC).", "Our DFT code, r²SCAN single point with band energies, 2 runs (8 atoms, 75 k-points): 6 s (bands at 3 k-points) and 9 s (bands at 59 k-points) on 4 vCPUs (AMD EPYC).", "Our DFT code, HSE06 single point with band energies (8 atoms, 75 k-points, bands at 1 k-point): 33 s on 16 vCPUs (AMD EPYC).", "Our DFT code, r²SCAN single point with band energies (8 atoms, 5×5×5 k-mesh, bands at 4 k-points): 6 s on 4 vCPUs (AMD EPYC).", "Our DFT code, r²SCAN DFPT Γ-point phonons, permittivity and Born charges with their ground state (8 atoms, 72 k-points, 6×6×6 k-mesh for the density and further k-points of its own for the field's response): 42 s on 16 vCPUs (AMD EPYC).", "pydefect, finite-size charge corrections, 10 runs: 2 to 3 s each on 4 vCPUs, summing to 22 s.", "Its runs, timed or not, include those on the perfect crystal, and the semilocal search for the defect's structures."]}}